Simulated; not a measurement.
{"material": "Pm-3m Ti₃AlC(100) on Pnma NiSi(001)", "family": "joints between two conductors", "design": {"substrate": "NiSi", "film": "Ti3AlC", "fit": 1}, "method": "One abrupt interface between two stoichiometric slabs in vacuum, at 0 K, with the film strained to the substrate. Indices are on the axes of each space group's standard setting. Each crystal was relaxed beforehand in r²SCAN+rVV10 in VASP. The learned potential PET-MAD ranked its faces and endings, and with D3 chose the arrangement, and but for magnetic metals and some other magnets set the film's thinning and inner displacements and each slab's far face, which DFT holds as they are. r²SCAN+rVV10 in our DFT code (PAW, 480 eV, dipole correction) relaxed up to 6 Å on each side of the interface, and the same atoms of each slab alone, for up to three pairs of endings. The values are those of the pair with the highest work of separation less the cost of its two cuts, which is the potential's less what the bare slabs gain in DFT.", "check_against_measurements": {"summary": "The works were compared with published values for 30 pairs. The 6 pairs of solid elements, whose values rest on estimated surface energies, were 0.27 J/m² off (root mean square), but the 24 of a metal on a carbide, nitride or boride, mostly measured as liquid drops and then raised by 28% (the median by which the solid metals' calculated surface energies exceed their liquids' measured surface tensions), were 1.3 J/m² too high on average, and their differences hardly beat predicting none (1.15 against 1.26 J/m²). The work functions of 41 faces, nearly all of elements, were 0.31 eV off, and 0.11 eV too low on average. Works between other compounds, and the distance, are unchecked. About a fifth of the library was added after this comparison: most of its magnets, ordered alloys and semimetals, every crystal of over 24 atoms, and those with Pr, Nd or a noble gas.", "properties": {"work of separation": {"bar": "missed, with an error in a change of 1.18 J/m², against a bar of 0.45 and 1.44 for predicting no change", "least_change_taken_as_resolved": "1.45 J/m²"}, "contact potential": {"bar": "missed, with an error in a change of 0.41 eV, against a bar of 0.30 and 0.82 for predicting no change", "least_change_taken_as_resolved": "0.45 eV"}}}, "warnings": ["Nothing tests how far the two crystals would react in time, or whether this interface could be grown. Other faces, endings or oxygen contents can give very different values."], "substrate": {"formula": "NiSi", "space_group": "Pnma", "lattice_lengths_A": [5.109, 3.329, 5.567], "face": "(001)", "cells_in_the_ending": 1, "outer_planes_before_relaxing": "Si, Ni at 0.6 Å, Ni at 1.3 Å, Si at 1.9 Å", "on_the_relaxed_bare_face": "each element's outermost atom lies at a depth of 0.0 Å for Si and 0.7 Å for Ni", "bare_work_function_eV": 4.59}, "film": {"formula": "Ti3AlC", "space_group": "Pm-3m", "lattice_lengths_A": [4.163, 4.163, 4.163], "face": "(100)", "cells_in_the_ending": 1, "outer_planes_before_relaxing": "Ti₂C, TiAl at 2.1 Å", "on_the_relaxed_bare_face": "each element's outermost atom lies at a depth of 0.0 Å for C, 0.3 Å for Ti and 2.3 Å for Al", "note": "The lattice lengths are the unstrained crystal's, and the bare levels the strained film's.", "bare_work_function_eV": 4.4}, "fit": "6 cells of Ti₃AlC(100) on 6 of NiSi(001), with [010] along [1-20], in 102.0 Å² and 210 atoms; the film is strained by +3.3% and −5.0% in the plane and +0.7% along its normal", "values": {"work_of_separation_J_per_m2": 3.31, "shortest_distance_across_A": 1.87, "contact_potential_eV": -0.19}, "standard_errors": {"work_of_separation_J_per_m2": 0.05, "contact_potential_eV": 0.28, "shortest_distance_across_A": 0.24}, "definitions": {"work_of_separation_J_per_m2": "The energy to part the interface into two relaxed slabs, with the film still strained.", "shortest_distance_across_A": "The shortest distance between an atom of the substrate and one of the film.", "contact_potential_eV": "The film's work function less the substrate's, on the bare faces that join.", "standard_errors": "Rough allowances for tied endings, a field in a slab, charge in r²SCAN's bands or a semimetal's gap on the k-mesh. They aren't statistical, and leave out the method's own error."}, "search": ["the learned potential PET-MAD, with D3's dispersion, relaxed 32 placings of 2 pairs of endings, and has a work of separation of 3.53 J/m² for this one", "NiSi ends, before relaxing and in one cell of its face, in Si, Ni at 0.6 Å, Ni at 1.3 Å, Si at 1.9 Å", "Ti₃AlC ends, before relaxing and in one cell of its face, in Ti₂C, TiAl at 2.1 Å"], "other_endings": ["in the same DFT with Ti₃AlC ending in TiAl, Ti₂C at 2.1 Å, which ranks 0.09 J/m² behind: contact potential −0.76 eV and work of separation 3.22 J/m², with a bare work function of 3.83 eV for Ti₃AlC and Al–Ni nearest across (its joined cell's furthest atom, of Ni, moved 1.54 Å; less sure, for a rearranged joined cell)", "another pair of endings ties with the first, in this ranking or in the potential's alone, so its values could have come first"], "bonding": "shortest distance across 1.87 Å (C–Si, the film's atom first); contacts within 1.17 times their covalent radii and 0.7 Å of both atoms' shortest: C–Si 2.9 per nm² at 1.87–1.91 Å, C–Ni 2.0 per nm² at 2.00–2.07 Å, Ti–Si 13.7 per nm² at 2.44–3.10 Å, Ti–Ni 19.6 per nm² at 2.53–3.21 Å", "structure": {"cell_A": [[6.657, 5.109, 0.0], [-6.657, 10.218, 0.0], [0.0, 0.0, 38.4]], "symbols": "Si Ni Ni Si Si Ni Ni Si Si Ni Ni Si Si Ni Ni Si Si Ni Ni Si Si Ni Ni Si Si Ni Ni Si Si Ni Ni Si Si Ni Ni Si Si Ni Ni Si Si Ni Ni Si Si Ni Ni Si Si Ni Ni Si Si Ni Ni Si Si Ni Ni Si Si Ni Ni Si Si Ni Ni Si Si Ni Ni Si Si Ni Ni Si Si Ni Ni Si Si Ni Ni Si Si Ni Ni Si Si Ni Ni Si Si Ni Ni Si Si Ni Ni Si Si Ni Ni Si Si Ni Ni Si Si Ni Ni Si Si Ni Ni Si Si Ni Ni Si Ti Al Ti Ti C Ti Al Ti Ti C Ti Al Ti Ti C Ti Al Ti Ti C Ti Al Ti Ti C Ti Al Ti Ti C Ti Al Ti Ti C Ti Al Ti Ti C Ti Al Ti Ti C Ti Al Ti Ti C Ti Al Ti Ti C Ti Al Ti Ti C Ti Al Ti Ti C Ti Al Ti Ti C Ti Al Ti Ti C Ti Al Ti Ti C Ti Al Ti Ti C Ti Al Ti Ti C", "substrate_atoms": 120, "positions_from_the_learned_potential_A": [[-0.83, 6.04, 6.85], [-2.5, 7.53, 7.27], [-2.5, 10.13, 7.93], [-0.83, 8.57, 8.4], [-2.5, 6.72, 9.42], [-0.83, 5.13, 9.98], [-0.83, 7.71, 10.64], [-2.5, 9.3, 11.23], [-0.83, 6.02, 12.15], [-2.5, 7.62, 12.74], [-2.5, 10.18, 13.42], [-0.83, 8.58, 14.01], [-2.62, 6.73, 14.88], [-0.9, 5.18, 15.53], [-1.09, 7.67, 16.17], [-2.56, 9.17, 17.1], [-1.21, 5.95, 17.87], [-2.54, 7.51, 18.9], [-2.59, 10.18, 19.21], [-0.2, 7.72, 19.44], [-0.83, 11.15, 6.85], [-2.5, 12.64, 7.27], [4.16, 5.02, 7.93], [-0.83, 13.68, 8.4], [-2.5, 11.83, 9.42], [-0.83, 10.24, 9.98], [-0.83, 12.82, 10.64], [4.16, 4.19, 11.23], [-0.83, 11.13, 12.15], [-2.5, 12.73, 12.74], [4.16, 5.07, 13.42], [-0.83, 13.69, 14.01], [-2.48, 11.84, 14.89], [-0.96, 10.2, 15.59], [-0.87, 12.75, 16.19], [4.28, 4.22, 16.72], [-0.92, 10.93, 17.85], [-2.2, 12.85, 18.44], [4.25, 5.23, 18.8], [-0.53, 14.25, 19.31], [-4.16, 11.15, 6.85], [0.83, 2.42, 7.27], [0.83, 5.02, 7.93], [2.5, 3.46, 8.4], [0.83, 1.61, 9.42], [-4.16, 10.24, 9.98], [2.5, 2.6, 10.64], [0.83, 4.19, 11.23], [-4.16, 11.13, 12.15], [0.83, 2.51, 12.74], [0.83, 5.07, 13.42], [2.5, 3.47, 14.01], [0.93, 1.64, 14.93], [-4.08, 10.22, 15.61], [2.63, 2.63, 16.16], [0.89, 4.2, 16.6], [-3.87, 11.32, 17.76], [1.02, 2.61, 18.19], [0.76, 5.04, 18.74], [2.6, 3.79, 19.33], [2.5, 6.04, 6.85], [0.83, 7.53, 7.27], [0.83, 10.13, 7.93], [2.5, 8.57, 8.4], [0.83, 6.72, 9.42], [2.5, 5.13, 9.98], [2.5, 7.71, 10.64], [0.83, 9.3, 11.23], [2.5, 6.02, 12.15], [0.83, 7.62, 12.74], [0.83, 10.18, 13.42], [2.5, 8.58, 14.01], [0.77, 6.76, 14.97], [2.57, 5.17, 15.42], [2.56, 7.68, 16.08], [0.74, 9.24, 16.77], [2.59, 5.89, 17.56], [0.75, 7.15, 17.57], [0.87, 9.93, 19.04], [2.31, 7.97, 18.95], [2.5, 11.15, 6.85], [0.83, 12.64, 7.27], [-5.82, 10.13, 7.93], [-4.16, 8.57, 8.4], [0.83, 11.83, 9.42], [2.5, 10.24, 9.98], [-4.16, 7.71, 10.64], [-5.82, 9.3, 11.23], [2.5, 11.13, 12.15], [0.83, 12.73, 12.74], [-5.82, 10.18, 13.42], [-4.16, 8.58, 14.01], [0.77, 11.84, 14.94], [2.4, 10.26, 15.53], [-4.22, 7.68, 16.24], [-5.75, 9.32, 16.94], [2.38, 11.16, 17.82], [0.57, 12.55, 18.19], [-5.36, 10.58, 19.18], [-4.63, 8.48, 19.48], [5.83, 6.04, 6.85], [4.16, 7.53, 7.27], [-2.5, 5.02, 7.93], [-0.83, 3.46, 8.4], [4.16, 6.72, 9.42], [5.82, 5.13, 9.98], [-0.83, 2.6, 10.64], [-2.5, 4.19, 11.23], [5.82, 6.02, 12.15], [4.16, 7.62, 12.74], [-2.5, 5.07, 13.42], [-0.83, 3.47, 14.01], [4.26, 6.74, 14.94], [5.98, 5.15, 15.55], [-0.73, 2.61, 16.16], [-2.57, 4.19, 16.72], [-0.56, 0.99, 17.8], [4.24, 7.53, 18.01], [-2.97, 4.75, 19.09], [-0.87, 3.61, 19.05], [1.4, 13.15, 31.55], [-1.37, 13.58, 31.48], [-0.26, 11.87, 29.5], [0.3, 14.85, 29.52], [1.41, 13.15, 29.52], [1.41, 13.15, 27.44], [-1.37, 13.57, 27.43], [-0.26, 11.87, 25.4], [-6.33, 9.76, 25.3], [1.41, 13.14, 25.36], [1.39, 12.93, 23.32], [-1.33, 13.55, 23.34], [-0.36, 11.98, 20.78], [-6.19, 9.85, 21.53], [1.43, 13.09, 21.27], [3.62, 9.74, 31.55], [0.85, 10.17, 31.48], [1.96, 8.46, 29.5], [2.52, 11.44, 29.52], [3.62, 9.74, 29.52], [3.63, 9.74, 27.44], [0.85, 10.17, 27.43], [1.94, 8.45, 25.35], [2.52, 11.43, 25.39], [3.61, 9.72, 25.32], [-2.98, 4.6, 23.23], [0.83, 10.2, 23.3], [1.76, 8.66, 21.29], [-4.09, 6.31, 20.95], [3.64, 9.66, 21.13], [5.84, 6.33, 31.55], [3.07, 6.76, 31.48], [4.18, 5.06, 29.5], [4.73, 8.04, 29.52], [5.84, 6.33, 29.52], [5.84, 6.33, 27.44], [3.07, 6.76, 27.43], [4.19, 5.06, 25.37], [4.7, 8.02, 25.41], [-0.81, 1.24, 25.36], [-0.85, 1.42, 23.32], [3.06, 6.76, 23.24], [4.43, 4.73, 21.21], [4.31, 7.64, 20.81], [5.81, 6.35, 21.28], [-1.92, 10.59, 31.55], [-4.7, 11.02, 31.48], [-3.59, 9.31, 29.5], [-3.03, 12.29, 29.52], [-1.92, 10.59, 29.52], [-1.92, 10.59, 27.44], [-4.7, 11.02, 27.43], [-3.58, 9.3, 25.32], [-3.04, 12.3, 25.39], [-1.93, 10.59, 25.33], [-1.91, 10.8, 23.26], [-4.69, 11.15, 23.36], [-3.55, 9.29, 21.57], [-3.46, 12.05, 20.96], [-1.99, 10.66, 21.12], [0.29, 7.19, 31.55], [-2.48, 7.61, 31.48], [-1.37, 5.91, 29.5], [-0.81, 8.89, 29.52], [0.3, 7.19, 29.52], [0.3, 7.19, 27.44], [-2.48, 7.61, 27.43], [-1.37, 5.88, 25.38], [-0.82, 8.88, 25.29], [0.29, 7.18, 25.35], [0.28, 7.01, 23.28], [-2.48, 7.47, 23.28], [-1.19, 5.6, 20.92], [-0.94, 8.94, 21.42], [0.23, 7.14, 21.21], [2.51, 3.78, 31.55], [-0.26, 4.21, 31.48], [0.85, 2.5, 29.5], [1.41, 5.48, 29.52], [2.52, 3.78, 29.52], [2.52, 3.78, 27.44], [-0.26, 4.21, 27.43], [0.84, 2.55, 25.41], [1.43, 5.5, 25.4], [2.53, 3.8, 25.35], [2.48, 3.79, 23.27], [-0.25, 4.23, 23.29], [0.56, 2.75, 20.96], [1.83, 5.81, 20.91], [2.49, 3.79, 21.21]], "relaxed_positions_A": [[-0.83, 6.04, 6.85], [-2.5, 7.53, 7.27], [-2.5, 10.13, 7.93], [-0.83, 8.57, 8.4], [-2.5, 6.72, 9.42], [-0.83, 5.13, 9.98], [-0.83, 7.71, 10.64], [-2.5, 9.3, 11.23], [-0.83, 6.02, 12.15], [-2.5, 7.62, 12.74], [-2.5, 10.18, 13.42], [-0.83, 8.58, 14.01], [-2.59, 6.75, 14.93], [-0.9, 5.15, 15.54], [-0.93, 7.65, 16.12], [-2.5, 8.99, 17.16], [-1.17, 6.08, 17.93], [-2.63, 7.41, 19.23], [-2.2, 9.99, 19.32], [-0.38, 7.9, 19.62], [-0.83, 11.15, 6.85], [-2.5, 12.64, 7.27], [4.16, 5.02, 7.93], [-0.83, 13.68, 8.4], [-2.5, 11.83, 9.42], [-0.83, 10.24, 9.98], [-0.83, 12.82, 10.64], [4.16, 4.19, 11.23], [-0.83, 11.13, 12.15], [-2.5, 12.73, 12.74], [4.16, 5.07, 13.42], [-0.83, 13.69, 14.01], [-2.48, 11.86, 14.9], [-0.99, 10.2, 15.59], [-0.86, 12.8, 16.19], [4.24, 4.28, 16.77], [-0.91, 10.99, 17.8], [-2.24, 12.9, 18.41], [4.18, 5.3, 18.86], [-0.66, 14.27, 19.41], [-4.16, 11.15, 6.85], [0.83, 2.42, 7.27], [0.83, 5.02, 7.93], [2.5, 3.46, 8.4], [0.83, 1.61, 9.42], [-4.16, 10.24, 9.98], [2.5, 2.6, 10.64], [0.83, 4.19, 11.23], [-4.16, 11.13, 12.15], [0.83, 2.51, 12.74], [0.83, 5.07, 13.42], [2.5, 3.47, 14.01], [0.95, 1.61, 14.99], [-3.98, 10.19, 15.67], [2.64, 2.59, 16.24], [0.88, 4.18, 16.67], [-3.75, 11.21, 17.89], [1.07, 2.59, 18.29], [0.75, 5.07, 18.8], [2.6, 3.84, 19.41], [2.5, 6.04, 6.85], [0.83, 7.53, 7.27], [0.83, 10.13, 7.93], [2.5, 8.57, 8.4], [0.83, 6.72, 9.42], [2.5, 5.13, 9.98], [2.5, 7.71, 10.64], [0.83, 9.3, 11.23], [2.5, 6.02, 12.15], [0.83, 7.62, 12.74], [0.83, 10.18, 13.42], [2.5, 8.58, 14.01], [0.8, 6.75, 14.95], [2.54, 5.17, 15.44], [2.52, 7.72, 16.11], [0.75, 9.28, 16.76], [2.5, 5.99, 17.59], [0.74, 7.37, 17.83], [0.79, 9.91, 19.09], [2.33, 8.02, 19.15], [2.5, 11.15, 6.85], [0.83, 12.64, 7.27], [-5.82, 10.13, 7.93], [-4.16, 8.57, 8.4], [0.83, 11.83, 9.42], [2.5, 10.24, 9.98], [-4.16, 7.71, 10.64], [-5.82, 9.3, 11.23], [2.5, 11.13, 12.15], [0.83, 12.73, 12.74], [-5.82, 10.18, 13.42], [-4.16, 8.58, 14.01], [0.75, 11.82, 14.93], [2.43, 10.27, 15.54], [-4.3, 7.67, 16.23], [-5.73, 9.37, 16.93], [2.33, 11.25, 17.94], [0.51, 12.65, 18.23], [-5.45, 10.5, 19.11], [-4.68, 8.44, 19.62], [5.83, 6.04, 6.85], [4.16, 7.53, 7.27], [-2.5, 5.02, 7.93], [-0.83, 3.46, 8.4], [4.16, 6.72, 9.42], [5.82, 5.13, 9.98], [-0.83, 2.6, 10.64], [-2.5, 4.19, 11.23], [5.82, 6.02, 12.15], [4.16, 7.62, 12.74], [-2.5, 5.07, 13.42], [-0.83, 3.47, 14.01], [4.23, 6.75, 14.95], [5.94, 5.17, 15.56], [-0.74, 2.61, 16.18], [-2.56, 4.25, 16.78], [-0.62, 1.04, 17.85], [4.21, 7.6, 18.07], [-2.95, 4.81, 19.16], [-0.85, 3.61, 19.09], [1.41, 13.19, 31.66], [-1.36, 13.62, 31.59], [-0.25, 11.91, 29.61], [0.3, 14.9, 29.63], [1.41, 13.19, 29.63], [1.41, 13.19, 27.55], [-1.36, 13.62, 27.54], [-0.26, 11.94, 25.51], [-6.3, 9.83, 25.43], [1.43, 13.21, 25.47], [1.35, 13.01, 23.4], [-1.32, 13.68, 23.53], [-0.39, 12.02, 20.79], [-6.18, 9.89, 21.56], [1.36, 13.08, 21.36], [3.63, 9.79, 31.66], [0.86, 10.22, 31.59], [1.97, 8.51, 29.61], [2.52, 11.49, 29.63], [3.63, 9.79, 29.63], [3.63, 9.79, 27.55], [0.86, 10.21, 27.54], [1.95, 8.49, 25.41], [2.52, 11.47, 25.49], [3.61, 9.76, 25.42], [-2.97, 4.59, 23.31], [0.85, 10.26, 23.46], [1.8, 8.64, 21.49], [-4.16, 6.27, 21.03], [3.67, 9.69, 21.22], [5.85, 6.38, 31.66], [3.08, 6.81, 31.59], [4.19, 5.1, 29.61], [4.74, 8.08, 29.63], [5.85, 6.38, 29.63], [5.85, 6.38, 27.55], [3.08, 6.81, 27.54], [4.2, 5.12, 25.48], [4.71, 8.07, 25.52], [-0.8, 1.28, 25.46], [-0.82, 1.43, 23.4], [3.07, 6.77, 23.35], [4.38, 4.74, 21.32], [4.32, 7.66, 20.86], [5.78, 6.35, 21.37], [-1.92, 10.64, 31.66], [-4.69, 11.07, 31.59], [-3.58, 9.36, 29.61], [-3.03, 12.34, 29.63], [-1.92, 10.64, 29.63], [-1.92, 10.64, 27.55], [-4.69, 11.07, 27.54], [-3.55, 9.35, 25.35], [-3.05, 12.34, 25.5], [-1.91, 10.65, 25.42], [-1.91, 10.97, 23.32], [-4.68, 11.15, 23.44], [-3.54, 9.28, 21.69], [-3.58, 11.9, 20.74], [-2.02, 10.68, 21.19], [0.3, 7.23, 31.66], [-2.47, 7.66, 31.59], [-1.36, 5.95, 29.61], [-0.81, 8.94, 29.63], [0.3, 7.23, 29.63], [0.3, 7.23, 27.55], [-2.47, 7.66, 27.54], [-1.36, 5.9, 25.49], [-0.83, 8.92, 25.31], [0.28, 7.22, 25.45], [0.28, 7.0, 23.35], [-2.49, 7.48, 23.41], [-1.18, 5.63, 20.96], [-0.88, 9.03, 21.73], [0.21, 7.18, 21.29], [2.52, 3.83, 31.66], [-0.25, 4.26, 31.59], [0.86, 2.55, 29.61], [1.41, 5.53, 29.63], [2.52, 3.83, 29.63], [2.52, 3.83, 27.55], [-0.25, 4.25, 27.54], [0.85, 2.6, 25.51], [1.43, 5.54, 25.49], [2.54, 3.85, 25.43], [2.49, 3.77, 23.32], [-0.24, 4.23, 23.43], [0.54, 2.76, 21.01], [1.79, 5.8, 21.0], [2.49, 3.71, 21.27]], "largest_force_eV_per_A": 0.065}, "run_times": ["structure search with the learned potential PET-MAD and D3 (210 atoms): 691 s on 16 vCPUs (AMD EPYC).", "r²SCAN+rVV10 relaxation of a slab in our DFT code, 5 runs (90 to 210 atoms): 32 to 1,103 s each on 16 vCPUs (AMD EPYC, Intel Xeon).", "r²SCAN+rVV10 single point of a slab in our DFT code, 2 runs (210 atoms): 541 to 725 s each on 60 vCPUs (Intel Xeon).", "r²SCAN+rVV10 single point of a slab in our DFT code, 3 runs (90 to 120 atoms): 37 to 153 s each on 16 vCPUs (AMD EPYC)."]}